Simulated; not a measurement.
{"formula": "ZrS2", "space_group": "P2_1/m", "property": "phonon spectrum", "method": {"name": "harmonic phonons by finite displacements in r²SCAN", "program": "The DFT code for the forces and phonopy 4.13 for the interpolation, with our own scripts for the force constants and sums", "known_error": "In our tests of r²SCAN on insulators without moments, the highest optical frequency at Γ, without any longitudinal shift, was typically 1.3% from the measured one (91 crystals) and the entropy at 298 K 1.2% (62), with nine in ten within about 6 and 4%, but one soft polar mode was 30% too low."}, "notes": ["The force constants are from frozen waves at 10 distinct wavevectors, on a superlattice that is at least 12 Å across.", "The LO–TO splitting is from Born charges and ε∞ found by perturbation theory with r²SCAN.", "The optical frequencies at Γ are without the shift of the longitudinal modes.", "The sums over the modes are given whether or not the crystal survives to each temperature, and leave out anharmonicity and thermal expansion.", "An instability between the calculated wavevectors could be missed, as could a weak one to a uniform strain.", "The Debye temperature is that of a Debye spectrum with the same mean frequency, and can lie far from the usual one, which rests on the sound waves.", "The dispersion's lines are in the reciprocal axes of the conventional cell, and run from Γ up to the wave that doubles the primitive cell. A point with * is interpolated, which is least sure for the lowest branches, and can make a real mode imaginary. At ζ = 0 the longitudinal modes have their shift for that direction.", "Wavevectors q are in the reciprocal axes of the conventional cell.", "The remaining notes are on the crystal's structure and ground state.", "The gap in r²SCAN is typically 20 to 30% too narrow, by our tests."], "values": {"has_imaginary_modes": false, "highest_frequency_cm-1": 373, "optical_frequencies_at_gamma_cm-1": [112, 122, 162, 200, 214, 235, 250, 257, 260, 293, 296, 300, 318, 334, 351], "highest_longitudinal_frequency_at_gamma_cm-1": 372, "frequencies_at_zone_boundary_cm-1": {"q = (1/2, 0, 1/2)": [69, 80, 97, 125, 139, 153, 219, 220, 265, 267, 271, 277, 282, 293, 305, 312, 335, 341], "q = (0, 0, 1/2)": [71, 74, 76, 79, 140, 154, 212, 230, 235, 253, 260, 285, 289, 298, 300, 320, 351, 373], "q = (1/2, 0, 0)": [81, 92, 110, 116, 124, 156, 203, 219, 225, 240, 263, 272, 288, 293, 296, 323, 338, 366], "q = (1/2, 1/2, 0)": [97, 97, 126, 126, 160, 160, 211, 211, 227, 227, 279, 279, 294, 294, 316, 316, 348, 348], "q = (0, 1/2, 1/2)": [97, 97, 107, 107, 170, 170, 239, 239, 265, 265, 280, 280, 285, 285, 288, 288, 331, 331], "q = (0, 1/2, 0)": [100, 100, 123, 123, 168, 168, 216, 216, 237, 237, 272, 272, 299, 299, 305, 305, 340, 340], "q = (1/2, 1/2, 1/2)": [108, 108, 111, 111, 179, 179, 215, 215, 255, 255, 277, 277, 290, 290, 311, 311, 332, 332]}, "dispersion_cm-1": {"(ζ, 0, 0)": {"ζ = 0": [0, 0, 0, 112, 122, 162, 200, 228, 235, 250, 257, 260, 296, 300, 318, 332, 334, 363], "ζ = 1/8*": [22, 30, 43, 112, 128, 159, 201, 228, 232, 248, 258, 263, 296, 299, 312, 331, 333, 365], "ζ = 1/4*": [47, 56, 81, 112, 140, 150, 202, 226, 227, 244, 261, 267, 295, 296, 302, 329, 333, 368], "ζ = 3/8*": [74, 74, 110, 111, 132, 153, 203, 221, 225, 241, 262, 271, 291, 294, 296, 325, 336, 367], "ζ = 1/2": [81, 92, 110, 116, 124, 156, 203, 219, 225, 240, 263, 272, 288, 293, 296, 323, 338, 366]}, "(0, ζ, 0)": {"ζ = 0": [0, 0, 0, 112, 122, 162, 207, 214, 235, 250, 257, 293, 296, 300, 318, 334, 351, 352], "ζ = 1/8*": [32, 44, 56, 120, 125, 163, 209, 214, 239, 247, 249, 293, 294, 300, 316, 331, 350, 350], "ζ = 1/4*": [59, 81, 106, 119, 148, 161, 213, 215, 235, 242, 249, 289, 294, 301, 310, 324, 346, 347], "ζ = 3/8*": [80, 107, 112, 141, 151, 166, 215, 216, 232, 239, 260, 282, 297, 300, 303, 315, 341, 343], "ζ = 1/2": [100, 100, 123, 123, 168, 168, 216, 216, 237, 237, 272, 272, 299, 299, 305, 305, 340, 340]}, "(0, 0, ζ)": {"ζ = 0": [0, 0, 0, 112, 122, 162, 200, 214, 235, 257, 260, 291, 296, 300, 318, 333, 334, 372], "ζ = 1/8*": [17, 19, 43, 110, 119, 164, 202, 216, 234, 257, 260, 290, 295, 300, 312, 332, 338, 373], "ζ = 1/4*": [35, 38, 83, 102, 110, 168, 206, 222, 232, 257, 261, 288, 294, 299, 302, 328, 345, 373], "ζ = 3/8*": [54, 58, 89, 95, 119, 165, 210, 230, 231, 255, 261, 286, 292, 297, 298, 323, 349, 373], "ζ = 1/2": [71, 74, 76, 79, 140, 154, 212, 230, 235, 253, 260, 285, 289, 298, 300, 320, 351, 373]}}, "density_of_states": {"bin_width_cm-1": 20, "percent_of_modes": [0, 0, 1, 3, 6, 9, 6, 5, 4, 0, 7, 7, 8, 10, 13, 9, 7, 5, 1]}, "mean_frequency_cm-1": 226, "mean_frequency_by_element_cm-1": {"Zr": 166, "S": 256}, "debye_temperature_of_the_mean_frequency_K": 433, "widest_gap_cm-1": 20, "branch_groups": [{"branches": 6, "range_cm-1": [0, 180], "kinetic_energy_percent": {"Zr": 70, "S": 30}}, {"branches": 12, "range_cm-1": [200, 373], "kinetic_energy_percent": {"S": 85, "Zr": 15}}], "zero_point_energy_meV_per_atom": 42.0, "vibrational_free_energy_meV_per_atom": {"50 K": 42, "100 K": 40, "200 K": 26, "298 K": 3, "600 K": -108, "1000 K": -315}, "vibrational_entropy_J_per_K_mol_atoms": {"50 K": 1.8, "100 K": 7.0, "200 K": 18.1, "298 K": 26.6, "600 K": 43.0, "1000 K": 55.6}, "isochoric_heat_capacity_J_per_K_mol_atoms": {"50 K": 4.1, "100 K": 11.7, "200 K": 19.8, "298 K": 22.4, "600 K": 24.3, "1000 K": 24.7}, "isochoric_specific_heat_at_298_K_J_per_g_K": 0.432, "mean_on_site_force_constant_N_per_m": {"Zr": 185, "S": 133}, "rms_displacement_along_one_axis_at_298_K_Å": {"Zr": 0.079, "S": 0.084}, "rms_displacement_along_one_axis_at_0_K_Å": {"Zr": 0.038, "S": 0.049}, "rms_displacement_by_axis_at_298_K_Å": {"Zr": {"a": 0.081, "b": 0.078, "c": 0.079}, "S": {"a": 0.083, "b": 0.089, "c": 0.077}}}, "measured": ["Measured on ZrS2 (P-3m1): heat capacity 68.8 J/(mol K) (298 K).", "Measured on ZrS2 (P-3m1): highest zone-centre phonon 335 cm⁻¹ (Raman at room temperature).", "Measured on ZrS2 (1T trigonal (phase I), P-3m1): highest zone-centre phonon 332.7 cm⁻¹ (powder, Raman scattering).", "Measured on ZrS2 (P-3m1): standard entropy 18.7 cal/(mol K) (298 K)."], "structure": {"cell": {"a": 5.102, "b": 3.85, "c": 6.597, "beta": 107.95}, "sites": [["Zr", "2e", 0.1395, 0.25, 0.2739], ["S", "2e", 0.725, 0.25, 0.4319], ["S", "2e", 0.7326, 0.25, 0.9337]], "relaxed_in": "r²SCAN", "starting_structure": "a calculated one from the Alexandria database"}, "ground_state": {"method": "r²SCAN", "program": "dft", "energy_above_hull_meV_per_atom": 27, "magnetic_order": "none"}, "notes_on_the_results": {"notes": ["The zone's boundary is listed only where a wave doubles the cell. The softest mode there has 63% of its kinetic energy on Zr and 37% on S, and moves the atoms mostly along b.", "The remaining notes are on the crystal's structure and ground state.", "The crystal lies 27 meV per atom above another structure of this formula, one from the Materials Project in space group P-3m1."]}, "run_times": {"this_property": ["r²SCAN single point, 51 runs: from 15 s (6 atoms, 192 k-points) to 48 s (12 atoms, 96 k-points) on 4 vCPUs (Intel Xeon), summing to 28 min.", "r²SCAN single point, 18 runs (24 atoms, 48 k-points): 9 to 36 s each on 16 vCPUs, summing to 5.3 min.", "r²SCAN DFPT permittivity and Born charges with their ground state (6 atoms, 120 k-points, further k-points of its own for the field's response): 19 s on 16 vCPUs (AMD EPYC).", "phonopy, phonon spectrum and thermal properties from given force constants (6 atoms): 3 s on 4 vCPUs (AMD EPYC).", "phonopy, phonon density of states from given force constants (6 atoms): 2 s on 4 vCPUs (AMD EPYC).", "phonopy, phonon dispersion from given force constants (6 atoms): 1 s on 4 vCPUs (AMD EPYC).", "Together these used 3.4 vCPU-hours."]}}